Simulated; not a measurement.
{"subject": "Segregation of B to the coincidence interface of Mo(110) with two sheets of graphene", "series": ["Guests at the coincidence interface of Mo(110) with two sheets of graphene, in which the guest changes", "B at the interfaces of Mo (bcc), in which the other material or the faces that meet changes"], "method": "Plane-wave PAW r²SCAN+rVV10, at a cutoff of 450 eV, with no spin–orbit coupling, zero-point energy or entropy. The periodic cell has 184 sites and one guest for every 1.12 nm² of the interface, 10.4 Å from its images. Its size is fixed, and its second interface, whose atoms are held, is 13.3 Å away across the Mo. The learned potential PET-MAD proposed forms at the interface from 152 starts. r²SCAN+rVV10 relaxed 7 of those forms, mostly the likeliest to be lowest. The perfect crystal, in a cell of 128 sites, was searched likewise. The starts had the guest both on sites and in holes, and an atom that it replaces goes to the perfect crystal. A guest beside a vacancy wasn't tried, and a large one may lie lower there. Nor was it tried on the sites of the C or inside that, where it may lie lower. Relaxations ran to 0.015 eV/Å, looser than the program's default, on 4 k-points with a Gaussian smearing of 0.25 eV. Each energy is a single point on 28 k-points, at a smearing of 0.15 eV, with a search for lower electronic states, extrapolated to no smearing. In those the program solves a few k-points and interpolates to the rest, which isn't its default, and the search's trials take a coarser mesh. The other cells' meshes are about as dense. The other methods are such single points on r²SCAN+rVV10's lowest structures, scaled to their own volume of Mo: rev-vdW-DF2 (390 eV, lengths × 1.0015) and RPBE+D4 (390 eV, lengths × 0.9959). Neighbours are an element's atoms up to 1.25 times as far as its nearest. A segregation energy is a form's energy less that of the guest's lowest form in the perfect crystal, so a negative one means that the interface binds it. Whether the guest would dissolve or precipitate isn't tested.", "known_errors": "In our tests on 6 cases at interfaces, twice the area moved the lowest segregation energy by 0.04 eV on average (8% of the mean size, and at most 0.11 eV), and the change in the work of separation by 0.07 eV on average (8% of the mean size, and at most 0.18 eV). Harder searches on other potentials found a form over 0.05 eV lower, in the bulk or at the interface, in none of 20 random cases, and on the faces in 4 of 20. None of those tests had a compound wire or SiO2. ", "lab_check": "Too few measurements could be compared to pass or fail our segregation energies at interfaces. Against the only one, a loosely measured enthalpy at Al's interface with Al₂O₃, r²SCAN bound the guest too weakly, by 57% of the measured size.", "clean_interface": {"method": "r²SCAN+rVV10", "surface_cells_of_wire_and_partner": [16, 22], "angle_between_their_shortest_lattice_vectors_deg": 6.2, "wire_strain_percent": 0, "partner_principal_strains_percent": [-0.1, -2.6], "wire_thickness_A": 13.3, "partner_thickness_A": 5.9, "wire_atoms_in_a_full_layer": 16, "wire_atoms_added_at_the_interface": 0, "wires_outer_layers": [{"atoms": 16, "spacing_from_the_partners_first_layer_A": 2.43}], "pairs_across_the_interface": {"Mo-C": {"shortest_A": 2.25, "within_2.76_A": {"pairs_per_nm2": 33.1, "mean_A": 2.51}}}, "work_of_separation_J_m2": 0.99, "work_of_parting_one_layer_within_the_wire_J_m2": 6.68, "found_by": "learned potentials' searches over translations and the number of the wire's atoms, with the lowest forms relaxed in r²SCAN+rVV10. The orientation and termination were chosen, and the interface was kept sharp."}, "doubts": ["Some of these results are doubtful; see the notes after them."], "in_the_perfect_crystal": [{"form": "interstitial", "r²SCAN+rVV10": {"nearest_site_of_the_clean_cell_A": 1.57, "guest_to_neighbours_A": {"Mo": [1.98, 1.98, 2.2, 2.2, 2.2, 2.2]}, "guest_Voronoi_volume_A3": 9.6, "largest_move_of_the_host_A": 0.41, "guest_Bader_charge_e": -1.08}}, {"form": "in place of Mo", "r²SCAN+rVV10": {"site_without_the_guest": {"neighbours": "14 Mo at a mean 2.90 Å", "Voronoi_volume_A3": 15.5}, "guest_off_that_site_A": 0.39, "guest_to_neighbours_A": {"Mo": [2.49, 2.49, 2.5, 2.5, 2.7, 2.93, 2.93, 2.95, 2.95, 3.11]}, "guest_Voronoi_volume_A3": 14.9, "largest_move_of_the_host_A": 0.05, "guest_Bader_charge_e": -0.76, "above_the_lowest_eV": 0.32}}], "at_the_interface": [{"form": "interstitial, 2.0 Å from the plane", "such_places_per_nm2": 0.89, "r²SCAN+rVV10": {"nearest_site_of_the_clean_cell_A": 1.21, "guest_to_neighbours_A": {"Mo": [2.06, 2.11, 2.17, 2.19, 2.21, 2.21]}, "guest_Voronoi_volume_A3": 10.3, "largest_move_of_the_host_A": 0.95, "guest_Bader_charge_e": -1.06, "segregation_energy_eV": -2.15}}, {"form": "interstitial, 2.0 Å from the plane", "such_places_per_nm2": 0.89, "r²SCAN+rVV10": {"nearest_site_of_the_clean_cell_A": 1.26, "guest_to_neighbours_A": {"Mo": [2.06, 2.11, 2.17, 2.18, 2.2, 2.21]}, "guest_Voronoi_volume_A3": 10.2, "largest_move_of_the_host_A": 0.86, "guest_Bader_charge_e": -1.06, "segregation_energy_eV": -2.08}}, {"form": "interstitial, 2.0 Å from the plane", "such_places_per_nm2": 0.89, "r²SCAN+rVV10": {"nearest_site_of_the_clean_cell_A": 1.21, "guest_to_neighbours_A": {"Mo": [2.06, 2.11, 2.17, 2.19, 2.21, 2.22]}, "guest_Voronoi_volume_A3": 10.3, "largest_move_of_the_host_A": 0.98, "guest_Bader_charge_e": -1.05, "segregation_energy_eV": -2.06}}, {"form": "interstitial, 2.1 Å from the plane", "such_places_per_nm2": 0.89, "r²SCAN+rVV10": {"nearest_site_of_the_clean_cell_A": 1.25, "guest_to_neighbours_A": {"Mo": [2.05, 2.1, 2.17, 2.18, 2.19, 2.21]}, "guest_Voronoi_volume_A3": 10.1, "largest_move_of_the_host_A": 0.83, "guest_Bader_charge_e": -1.07, "segregation_energy_eV": -1.96}}, {"form": "interstitial, 2.0 Å from the plane", "such_places_per_nm2": 0.89, "r²SCAN+rVV10": {"nearest_site_of_the_clean_cell_A": 1.21, "guest_to_neighbours_A": {"Mo": [2.06, 2.1, 2.17, 2.19, 2.21, 2.22]}, "guest_Voronoi_volume_A3": 10.3, "largest_move_of_the_host_A": 0.99, "guest_Bader_charge_e": -1.05, "segregation_energy_eV": -1.94}}, {"form": "interstitial, 2.0 Å from the plane", "such_places_per_nm2": 0.89, "r²SCAN+rVV10": {"nearest_site_of_the_clean_cell_A": 1.24, "guest_to_neighbours_A": {"Mo": [2.06, 2.1, 2.17, 2.18, 2.2, 2.22]}, "guest_Voronoi_volume_A3": 10.3, "largest_move_of_the_host_A": 0.98, "guest_Bader_charge_e": -1.04, "segregation_energy_eV": -1.74}}], "lowest_form": {"segregation_energy_eV": {"r²SCAN+rVV10": -2.15, "rev-vdW-DF2": -2.02, "RPBE+D4": -1.64}, "agreement": "The methods agree on the sign. In r²SCAN+rVV10, rev-vdW-DF2 and RPBE+D4 the interface binds the guest. They span 0.51 eV, or 24% of the largest."}, "structure": {"about": "The lowest form at the interface, relaxed in r²SCAN+rVV10, in Å, from the guest outwards. The interface is normal to z.", "cell": [[1.815, 10.267, 0.0], [-9.982, 5.133, 0.0], [1.536, -0.864, 19.158]], "atoms": "B 0.00 0.00 0.00; Mo 0.94 -0.65 1.72; Mo -1.19 0.85 -1.52; Mo -1.92 -0.56 0.83; Mo -0.16 2.01 0.86; Mo 1.64 0.74 -1.29; Mo -0.15 -1.78 -1.31; Mo 2.58 2.00 0.90; Mo -1.01 -3.13 0.84; Mo 2.55 -1.82 -1.29; C 0.03 0.41 3.55; Mo -2.88 2.04 0.76; C -0.91 1.41 3.21; Mo -2.87 -1.79 -1.37; Mo 0.75 3.31 -1.33; Mo 1.71 -3.14 0.77; Mo 0.74 -0.52 -3.57; Mo 3.54 -0.55 0.89; C -0.37 -0.92 3.58; C -1.72 -1.21 3.21; C 1.42 0.71 3.57; C -2.30 1.11 3.06; C -2.71 -0.23 3.08; Mo -3.83 0.76 -1.36; Mo -1.98 3.36 -1.40; Mo -0.16 2.06 -3.61; Mo -2.00 -0.53 -3.62; C -0.51 2.73 3.11; C 0.61 -1.93 3.73; C 1.82 2.02 3.31; C 2.39 -0.31 3.59; C 0.86 3.04 3.15; C -2.11 -2.56 3.05; C 2.00 -1.64 3.80; Mo 4.37 0.74 -1.34; Mo 0.77 -4.39 -1.34; Mo -4.73 -0.50 0.81; Mo 2.55 2.03 -3.56; Mo -1.07 -3.08 -3.58; C 0.22 -3.26 3.57; Mo -1.07 4.67 0.75; C -1.12 -3.55 3.18; Mo -3.77 -3.04 0.74; Mo 1.64 4.58 0.84; C -3.29 2.11 3.03; Mo -1.94 -4.35 -1.37; C 3.74 -0.01 3.26; Mo 3.47 3.31 -1.31; C -1.49 3.74 2.95; Mo 1.65 -3.08 -3.56; Mo 3.46 -0.52 -3.57; Mo -2.92 2.07 -3.62; C 3.18 2.35 3.24; C -4.11 -0.52 3.05; C 4.14 1.33 3.11; C -2.89 3.44 2.90; C -3.50 -2.86 2.97; Mo 4.38 -3.09 0.88; C 2.98 -2.64 3.73; C 1.27 4.38 3.15; C -4.50 -1.86 2.95; Mo 5.31 2.00 0.79; C 1.19 -4.26 3.67; Mo 3.47 -4.40 -1.35; C 4.71 -1.01 3.16; Mo -4.72 3.31 -1.37; C -4.69 1.81 3.18; C 4.32 -2.34 3.36; Mo -4.71 -0.52 -3.59; Mo -1.07 4.62 -3.60; Mo -1.09 0.77 -5.81; C -1.09 5.07 2.99; Mo -3.75 4.60 0.76; C 2.57 -3.97 3.75; Mo -5.62 -1.81 -1.38; Mo 1.66 4.60 -3.57; Mo -3.79 -3.09 -3.60; Mo -0.17 -1.81 -5.80; Mo 1.65 0.76 -5.80; C 3.58 3.68 3.34; C 0.30 5.38 3.00; Mo 2.54 -5.72 0.84; Mo 4.35 -3.09 -3.58; C 5.51 1.65 3.05; C 0.81 -5.57 3.39; Mo 2.56 -1.81 -5.80; C -3.88 4.44 3.01; Mo 5.27 2.05 -3.58; Mo -2.88 5.90 -1.41; Mo 0.75 3.32 -5.81; Mo -2.90 -1.81 -5.82; C 0.01 1.77 6.53; C 0.58 -0.57 6.73; C -1.35 1.47 6.50; C -1.76 0.13 6.57; C -0.80 -0.88 6.73; C 0.98 0.76 6.73; Mo -3.81 4.61 -3.59; Mo -1.99 3.34 -5.82; Mo -3.81 0.77 -5.83; C 3.53 -4.96 3.51; C -2.09 6.07 2.88; C -1.20 -2.23 6.58; C 0.41 3.10 6.43; C -3.12 -0.20 6.45; Mo 2.55 -5.66 -3.58; C -2.54 -2.52 6.22; C 1.57 -1.57 6.84; C -2.31 2.48 6.39; C -3.51 -1.52 6.19; C 2.38 1.06 6.80; Mo 0.73 -4.37 -5.80; Mo 4.36 0.76 -5.81; C -3.49 5.78 2.90; C -0.55 4.09 6.15; C -0.22 -3.22 6.71; C -1.92 3.80 6.11; C 1.18 -2.91 6.77; C 4.89 -4.66 3.22; C 3.37 0.06 6.74; Mo 3.46 3.33 -5.81; Mo -1.98 -4.38 -5.81; C 2.98 -1.28 6.84; C 2.78 2.39 6.71; C 1.79 3.39 6.63; C -2.93 -3.84 6.00; C -4.08 0.82 6.55; C 3.13 -6.28 3.32; C -3.67 2.16 6.55; C -0.62 -4.55 6.54; Mo 0.74 -0.52 -7.99; Mo 3.46 -4.37 -5.81; C -4.88 -1.81 6.19; C 3.97 -2.28 6.73; C 4.76 0.36 6.62; C 2.17 -3.91 6.86; Mo -4.72 3.33 -5.83; C -0.15 5.42 6.17; Mo -0.17 2.05 -8.01; Mo -5.62 -1.81 -5.82; C 4.18 2.69 6.64; Mo -2.01 -0.53 -8.03; C -2.89 4.80 6.13; C 5.16 1.70 6.47; C 3.57 -3.61 6.77; Mo -1.10 -3.10 -8.02; C 0.37 -5.54 6.66; Mo 2.57 2.05 -8.03; C 5.75 -0.63 6.50; C 1.77 -5.24 6.75; Mo 1.65 -3.09 -8.00; Mo 3.48 -0.51 -8.04; Mo -2.90 5.90 -5.82; C 5.35 -1.96 6.68; Mo -2.90 2.05 -8.07; C 4.09 -7.28 3.05; C -2.50 6.13 5.96; Mo 0.48 -0.13 8.99; Mo -2.26 -0.11 8.90; C 4.54 -4.62 6.58; Mo -0.46 2.44 8.91; Mo -1.08 4.60 -8.04; Mo -4.73 -0.52 -8.06; Mo 1.64 4.61 -8.03; Mo -1.37 -2.65 8.93; Mo -3.81 -3.10 -8.05; Mo 1.37 -2.70 9.02; C 2.77 -6.24 6.67; Mo 3.18 -0.08 9.00; Mo 2.26 2.47 8.98; C 4.15 -5.95 6.48; Mo -3.19 2.47 8.89; C -3.47 7.13 6.13; Mo -3.79 4.62 -8.07; Mo -5.62 2.04 -8.07; Mo 2.54 -5.65 -8.03; Mo 4.06 -2.64 8.99; Mo -4.08 -2.67 8.98; Mo -0.48 -5.22 8.95; Mo -1.36 5.04 8.98; Mo 5.01 2.45 8.93; Mo 2.27 -5.26 8.99; Mo 5.91 -0.13 8.90; Mo 4.99 -5.21 8.92; Mo -4.71 7.19 -8.06"}, "notes_on_the_results": {"doubts": ["In RPBE+D4, at the interface, the program questioned a state or an energy (dispersion_reference_change)."]}, "run_times": ["r²SCAN+rVV10 stresses of the perfect crystal, for its lattice, in the DFT code (1 atoms): 11 s on 16 vCPUs (AMD EPYC).", "relaxations with the learned potential PET-MAD, which propose the guest's sites, 2 runs (128 to 184 atoms): 69 to 762 s each on 16 vCPUs (AMD EPYC, Intel Xeon).", "r²SCAN+rVV10 relaxation, 17 runs (128 to 185 atoms): 210 to 2,507 s each on 8 vCPUs (AMD EPYC, Intel Xeon).", "r²SCAN+rVV10 single point, with a search for lower electronic states, in the DFT code (128 atoms): 28 s on one H200.", "r²SCAN+rVV10 single point, with a search for lower electronic states, in the DFT code, 8 runs (128 to 185 atoms): 312 to 1,117 s each on 16 vCPUs (AMD EPYC, Intel Xeon).", "rev-vdW-DF2 stresses of the perfect crystal, for its lattice, in the DFT code (1 atoms): 12 s on 16 vCPUs (AMD EPYC).", "rev-vdW-DF2 single point, with a search for lower electronic states, in the DFT code, 2 runs (129 to 184 atoms): 17 to 30 s each on one H100.", "rev-vdW-DF2 single point, with a search for lower electronic states, in the DFT code, 2 runs (128 to 185 atoms): 175 to 373 s each on 16 vCPUs (AMD EPYC, Intel Xeon).", "RPBE+D4 stresses of the perfect crystal, for its lattice, in the DFT code (1 atoms): 9 s on 16 vCPUs (AMD EPYC).", "RPBE+D4 single point, with a search for lower electronic states, in the DFT code, 2 runs (129 to 184 atoms): 30 to 31 s each on one H100.", "RPBE+D4 single point, with a search for lower electronic states, in the DFT code, 2 runs (128 to 185 atoms): 310 to 688 s each on 16 vCPUs (Intel Xeon).", "r²SCAN+rVV10 single point, with a search for lower electronic states, in the DFT code (184 atoms): 36 s on one H100."]}